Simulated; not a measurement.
{"defect": "interstitial Na", "place": "4.4 Å into the amorphous Si₃N₄ from interface 2, Si₃N₄ under SiO₂", "stack": "SiO₂ on Si₃N₄", "series": ["interstitial Na in a stack of SiO₂ on Si₃N₄, by its depth at interface 2, Si₃N₄ under SiO₂"], "model": "The clean cell has 264 atoms and is 11.3 × 11.3 Å in the plane. It repeats 14 Å of amorphous Si₃N₄ and 12 Å of amorphous SiO₂, with no vacuum. The two glasses are one small, fully bonded network, of about 2.8 g/cm³ in the nitride and 2.3 in the oxide. 7% of the nitride's atoms are H, which its band edges and permittivity leave out. The cell is one of 48 networks that were annealed by switching bonds under a model of springs, with 11 H atoms on chosen sorts of site. The learned potential PET-MAD relaxed the lowest, and r²SCAN chose among eight for a low energy, a clean gap and a usual density. The cell was aged until 47 anneals and pushes with PET-MAD proposed nothing that r²SCAN put 0.01 eV lower. r²SCAN then relaxed its atoms and its period. A real interface has many local structures, and this is only one.", "method": "Plane-wave PAW DFT in our DFT code, with waves that fade out about a cutoff of 510 eV and end at 561, the one k-point (¼, ¼, ¼) and 0.01 eV of Gaussian smearing. The meta-GGA r²SCAN and the screened hybrid HSE06 each relaxed all the atoms, at a fixed lattice. The learned potential PET-MAD, which knows no charge, relaxed 84 starts near this site and proposed 28 forms. Rough neutral single points, and then the relaxed states' orbitals, suggested which charges could be stable with the Fermi level between about -0.2 and 4.7 eV on HSE06's scale below. No charge past ±4 was tried, nor past ±2 in a cell that differs from the clean one only by an O atom or an added H. r²SCAN relaxed the likeliest forms, and some that were built by rule, with the charge +1, 0 or −1. In each charge that it held, it also relaxed any new form among the lowest two that another learned potential found from those forms and 32 or more distortions. That search had two rounds, whose starts and forms are counted together, repeats included. The second had more and other distortions, and handed up to twice as many forms to r²SCAN. In the end each charge's Gaussian was moved across the layers from the defect's centre, by its fitted dipole over that charge and by 4 Å at most. The dipole was fitted again there, and that correction is the one used unless it gave a lower energy. The forms were then ranked again. HSE06 relaxed the lowest of them and further starts, with the charge +1, 0 or −1. Each charge's lowest state was then solved again, in every functional, with a free spin and a search for lower electronic states. A charge counts only if it stays at the defect. Its periodic images are removed by this study's own solution of Komsa and Pasquarello's model, with a Gaussian charge and a fitted dipole between layers of calculated permittivity, lined up at the far atoms. As a check, HSE06 relaxed each state again in a cell of twice the area, without that search. A layer's band edges are calculated apart, in the same functional on a k-mesh, and lined up by the potential at its inner atoms. They are the bulk material's, and lack a thin layer's confinement, though a monolayer's are those of the lone sheet. A crystal's have r²SCAN's shift from spin–orbit coupling, which nothing else has, and a glass's lie in the tails of its bands. No energy has vibrations or temperature.", "known_errors": "Against 10 measured levels of dangling bonds at Si and SiC under SiO₂, HSE06 was 0.58 eV off on average (28% of the gap). That failed our check, as it did no better between like cases than predicting no change. On Si its +1/0 levels were on average 0.31 eV too low (28%), and its 0/−1 levels 0.13 eV too high (12%). On SiC those of a C adatom over a second-layer C, which may not be the measured centre, were 2.01 eV too high (62%). Against 46 measured levels of main-group defects in bulk crystals, placed in the middle of such stacks' channels, HSE06 gave a value for 43, and was 0.13 eV off on average (7% of the gap). That missed our marks, but beat predicting no change between like cases. Against 24 measured levels of transition metals placed likewise, HSE06 was 0.18 eV off on average (13% of the gap). That passed our check. Against 9 measured levels in insulators, which are less surely assigned, HSE06 gave a value for 7, and was 0.54 eV off on average (8% of the insulator's calculated gap), mostly too low. That missed our marks, but beat predicting no change between like cases. Against 36 measured valence offsets at insulators, HSE06 was 0.73 eV off on average (36% of their size), mostly too low. That missed our marks, but beat predicting no change between like cases. HSE06's isotropic hyperfine couplings were a median of 22% from 9 measured ones. That missed our marks, but beat predicting no change between like cases. This stack's HSE06 barrier for holes from amorphous Si₃N₄ into amorphous SiO₂, as a mean over its interfaces, is 0.28 eV (11%) under one laboratory's measurement. At the nitride's K centre (a dangling bond on Si with three N behind it), HSE06 had the neutral's spin on that Si, as measured, at 6 of 6 sites, and the measured negative U at 2 of 6 sites (with no value at 1). The mean of its two levels was 1.22 eV too low (27% of the gap). This is no independent check. A 4×4 k-mesh moved r²SCAN's formation energies of seven defects by up to 0.03 eV (about 1%) in a stack on Si that is 12 Å wide, and a Si vacancy's by 0.18 eV (about 5%) in one of 11 Å. The search for forms had one round unless the method says two, and it can miss a lower one, above all in a glass. After one round, a harder search put some charge over 0.1 eV lower in r²SCAN in 18 of 70 random defects, by 0.55 eV on average (19% of those formation energies) and up to 1.3. After two, a third round did so in 8 of 50 others, by 0.47 eV on average (23% of those formation energies) and up to 1.0. A state with fewer than two unpaired electrons had our DFT code's light search for lower electronic states, and its standard one lowered none of 180 such states. In 139 defects, VASP's r²SCAN levels on the same structures differed by 0.02 eV on average (0.8% of the first layer's HSE06 gap).", "conventions": "Edges, levels and orbitals count from each functional's own valence edge of amorphous Si₃N₄, where that layer comes nearest to the defect. A formation energy has the Fermi level there, and exchanges atoms with bcc Na. A solid element has its r²SCAN structure, a dense k-mesh, and no spin unless it's Cr, Mn, Fe, Co or Ni. A hybrid's energy for a metal is a doubtful zero, as the program often warned there of an unstable state, and its search lowered Co and Ni by 0.1 to 0.3 eV an atom. Atoms keep their numbers in the clean stack. The near atoms' places count from the defect's centre, with z across the layers. Each is at its periodic image nearest that, so a bond may cross the cell's edge. An IAO charge is an atom's charge in our DFT code's intrinsic atomic orbitals. A distortion includes any shift of whole layers against each other, which so small a cell can exaggerate.", "band_edges_eV": {"HSE06": {"amorphous Si₃N₄": {"valence": 0.0, "conduction": 4.44}, "amorphous SiO₂": {"valence": -2.34, "conduction": 5.14}}, "HISS": {"amorphous Si₃N₄": {"valence": 0.0, "conduction": 5.27}, "amorphous SiO₂": {"valence": -2.55, "conduction": 6.0}}, "TASK": {"amorphous Si₃N₄": {"valence": 0.0, "conduction": 4.51}, "amorphous SiO₂": {"valence": -2.29, "conduction": 6.21}}, "r²SCAN": {"amorphous Si₃N₄": {"valence": 0.0, "conduction": 3.55}, "amorphous SiO₂": {"valence": -2.11, "conduction": 4.25}}}, "lowest held charges as the Fermi level rises through the gap of amorphous Si₃N₄": {"HSE06": ["+1", "−1 (with carriers in a trap beside the site)"], "HISS": ["+1", "−1 (with carriers in a trap beside the site)"], "TASK": ["+1", "−1 (with carriers in a trap beside the site)"], "r²SCAN": ["+1", "−1 (with carriers in a trap beside the site)"]}, "agreement_of_the_functionals": {"formation_energies_of_one_sign": "2 of 3"}, "run_times": ["r²SCAN relaxation in our DFT code (264 atoms): 37 s on 16 vCPUs (AMD EPYC).", "search of the defect's forms with the learned potential PET-MAD, 2 runs (265 atoms): 477 to 556 s each on 16 vCPUs (AMD EPYC).", "r²SCAN single point with a search for lower states in our DFT code (264 atoms): 89 s on 16 vCPUs (AMD EPYC).", "r²SCAN rough single points on the proposed forms in our DFT code, 5 runs (265 atoms): 82 to 138 s each on 16 vCPUs (AMD EPYC 9755).", "r²SCAN relaxation in our DFT code, 11 runs (264 to 265 atoms): 11 to 24 s each on one H100.", "relaxations with a learned potential, and not DFT, 6 runs (265 atoms): 12 to 27 s each on one shared H100.", "r²SCAN single point with a search for lower states in our DFT code, 3 runs (265 atoms): 11 to 13 s each on one H100.", "HSE06 relaxation in our DFT code (264 atoms): 22 s on one H200.", "HSE06 single point with a search for lower states in our DFT code (264 atoms): 29 s on one H200.", "HSE06 relaxation in our DFT code, 6 runs (265 to 529 atoms): 15 to 64 s each on one H100.", "HSE06 single point with a search for lower states in our DFT code, 6 runs (265 atoms): 29 to 41 s each on one H100.", "HISS single point with a search for lower states in our DFT code, 3 runs (265 atoms): 43 to 45 s each on one H100.", "HISS single point with a search for lower states in our DFT code (264 atoms): 62 s on one H200.", "TASK single point with a search for lower states in our DFT code, 3 runs (265 atoms): 11 to 13 s each on one H100.", "TASK single point with a search for lower states in our DFT code (264 atoms): 92 s on 16 vCPUs (AMD EPYC).", "HSE06 relaxation in our DFT code (528 atoms): 490 s on 60 vCPUs (Intel Xeon)."]}